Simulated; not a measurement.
{"formula": "Rb3CdBr5", "space_group": "I4/mcm", "property": "spin–orbit splittings at the band edges", "method": {"name": "r²SCAN with spin–orbit coupling", "program": "dft", "known_error": "In our tests on 11 semiconductors with no atom heavier than tellurium, r²SCAN's split-off energies were typically 5% under the measured ones (in Carrier and Wei, arXiv:cond-mat/0403409), while its gaps are usually too narrow, and its spin splittings have had only one test against measurement (Sakano et al., arXiv:1205.3005)."}, "notes": ["The bands, and so the gap, were made self-consistent with spin–orbit coupling, with no atom moved.", "The crystal has an inversion, which with time reversal keeps every level twofold, so no band's spins are split.", "Coordinates of k are in the reciprocal axes of the conventional cell.", "The remaining notes are on the crystal's structure and ground state.", "The gap of a halide in r²SCAN+rVV10 is typically 25 to 35% too narrow, by our tests."], "values": {"r²SCAN_gap_without_the_coupling_eV": 3.47, "r²SCAN_gap_with_the_coupling_eV": 3.41, "valence_top_at": "zone-boundary point k = (0, 0, 1)", "conduction_bottom_at": "Γ", "valence_spin_splitting_meV": 0, "valence_spin_splitting_coefficient_α_eV_Å": 0, "conduction_spin_splitting_meV": 0, "conduction_spin_splitting_coefficient_α_eV_Å": 0}, "structure": {"cell": {"a": 8.978, "c": 15.648}, "sites": [["Rb", "4a", 0, 0, 0.25], ["Rb", "8h", 0.1513, 0.6513, 0], ["Cd", "4b", 0, 0.5, 0.25], ["Br", "4c", 0, 0, 0], ["Br", "16l", 0.1594, 0.6594, 0.3528]], "relaxed_in": "r²SCAN+rVV10", "starting_structure": "a calculated one from the Alexandria database"}, "ground_state": {"method": "r²SCAN+rVV10", "program": "dft", "energy_above_hull_meV_per_atom": 28, "magnetic_order": "none"}, "notes_on_the_results": {"notes": ["Without the coupling, neither edge is a threefold level that lies clear of the other bands, so no split-off energy is given."]}, "run_times": {"this_property": ["r²SCAN single point, 2 runs (18 atoms): 14 s (16 k-points) and 29 s (75 k-points) on 4 vCPUs (Intel Xeon).", "r²SCAN single point with band energies (18 atoms, 16 k-points, bands at 38 k-points): 12 s on 16 vCPUs (Intel Xeon).", "r²SCAN single point with band energies, 2 runs (18 atoms, 16 k-points): 18 s (bands at 6 k-points) and 22 s (bands at 12 k-points) on 4 vCPUs (Intel Xeon).", "r²SCAN+SOC single point with band energies (18 atoms, 16 k-points, with a search for the band edges over many further k-points): 34 s on 16 vCPUs (Intel Xeon).", "Together these used 18 vCPU-minutes."]}}